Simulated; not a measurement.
{"subject": "BAs with Si on 1.56% of the B sites (5.7×10²⁰ cm⁻³)", "series": ["Dopants on 1.56% of the B sites of BAs (5.7×10²⁰ cm⁻³)", "Si on B in BAs"], "host": {"name": "BAs", "space_group": "F-43m", "conventional_vectors_ang": {"a": [4.784, 0.0, 0.0], "b": [0.0, 4.784, 0.0], "c": [0.0, 0.0, 4.784]}, "about": "Its lattice was relaxed beforehand in our DFT code, with r²SCAN.", "conduction_edge_at": "0.80 of the way from Γ to X", "valence_edge_at": "Γ"}, "cell": {"about": "One neutral dopant in a periodic cell with the undoped lattice, so the dopants form an ordered array, all of them substitutional, with no pairs, clusters or compensating defects. It doesn't show whether so much can be dissolved, or how much of it would be active in a real sample. In particular, one neutral dopant can't form a negative DX centre by taking another's electron.", "formula": "B63As64Si", "nearest_dopants_apart_ang": 13.5, "vectors_ang": [[0.0, 9.569, 9.569], [9.569, 0.0, 9.569], [9.569, 9.569, 0.0]]}, "structure": {"method": "r²SCAN in VASP 6.6.1 (our patched build), on a k-mesh of 3×3×3, through Γ, with our own optimiser. PBEsol first relaxed 6 starts with no symmetry in a cell of 64 atoms: the dopant on its site, with its neighbours moved out or in, with a bond broken in either of two ways, and shaken. r²SCAN then relaxed the lowest few there, each with the symmetry that it nearly had, and the best once more with no symmetry and a bond stretched. The lowest, and up to three others that might be lower at this concentration, were then relaxed in this cell. A form with less symmetry is taken only if it's lower by about 0.03 eV. In r²SCAN, a dopant whose valence differs from the replaced atom's began with a moment, and unless one is given lost it, or was lower without it. A hybrid's own relaxation, which wasn't run, might trap a carrier that this leaves free.", "site": "B site, beside 4 As", "point_group": "-43m", "keeps_the_site's_symmetry": true, "dopant's_move_ang": 0.0, "bonds_ang": ["As 2.272", "As 2.272", "As 2.272", "As 2.272"], "the_replaced_atom's_bonds_ang": ["As 2.072", "As 2.072", "As 2.072", "As 2.072"], "atoms_near_the_dopant_ang": ["Si 0.000 0.000 0.000", "As 1.312 -1.312 -1.312", "As -1.312 -1.312 1.312", "As 1.312 1.312 1.312", "As -1.312 1.312 -1.312", "B 2.426 2.426 -0.009", "B -2.426 -2.426 -0.009", "B 2.426 -0.009 2.426", "B 0.009 -2.426 2.427", "B -2.426 -0.009 -2.426", "B 0.009 2.426 -2.426", "B -0.009 2.426 2.426", "B -2.426 0.009 2.427", "B -2.426 2.426 0.009", "B -0.009 -2.426 -2.426", "B 2.426 0.009 -2.426", "B 2.426 -2.426 0.009", "As -1.196 1.196 3.598", "As -3.598 1.196 1.196", "As -1.196 3.598 1.196", "As -1.196 -3.598 -1.196", "As 3.598 1.196 -1.196", "As 1.196 -3.598 1.196", "As 3.598 -1.196 1.196", "As -1.196 -1.196 -3.598", "As 1.196 1.196 -3.598", "As 1.196 -1.196 3.598", "As -3.598 -1.196 -1.196", "As 1.196 3.598 -1.196"]}, "lattice_strain": {"method": "r²SCAN in VASP 6.6.1 (our patched build): the doped cell's stress, less the undoped cell's and corrected for the plane waves' cutoff and the forces left on its atoms, over the host's stiffness. This is the strain that would free the cell, to first order, averaged over the dopant's orientations. It includes the free carriers' own effect. The bands below are at the undoped lattice, and the gap's further change is the undoped host's under this strain, in r²SCAN.", "known_error": "Against measured lattices, for 17 dopants in Si, Ge, diamond, GaAs, GaSb and two oxides, the median error in the strain over the dopants' density was 0.25 Å³, or 9%, with every sign right, which passed our check. In those oxides, Nb's in SrTiO₃ was 1% too large, and Sn's in In₂O₃ 37% too small. It has no layered host.", "mean_linear_strain_percent": 0.249, "linear_strain_over_the_dopants'_density_ang3": 4.36, "gap's_further_change_eV": 0.008}, "bands": {"method": "Each method is a self-consistent run in VASP 6.6.1 (our patched build) on the structure above, with a Gaussian smearing of 0.08 eV and no spin–orbit coupling. Our own script unfolds its orbitals by projecting them on the host's Bloch states. A doped cell's band edge is where most of the weight of the host's edge state has gone, so the dopant's own states may lie in the gap beyond it. Where the dopant splits degenerate states, an edge or valley is the mean of those that fold onto one k-point of the cell. Changes are from the same cell with no dopant, and an edge's own shift is against the mean potential at the cores of the host's atoms beyond the dopant's neighbours. A share on an atom is that of the weight within all the atoms' spheres. Carriers count as free where over half of their orbital (or 35%, if that gives a whole number of them) lies on the host's few states nearest the edge, or nearly all on its nearest dozen, and the edge itself holds some. Two filled orbitals that share one such state evenly count as one. The plane waves reach 330 eV, with the PAW files As_GW, B_GW and Si_GW. The undoped host's Fermi surface for that many carriers comes from fine k-meshes of its primitive cell, in the same method, at 0 K, and gives the rigid bands' values. The unfolded band's shift and slope at 2 pairs of k-points then give the values with the dopant, and those with the same carriers in a uniform background in its place. Those points lie away from the array's Bragg planes, on HSE06's surface for the nearest of 0.5, 1, 2 or 3 carriers in the cell. An ordered array also slows an orbital just by mixing in the host's states that it folds nearby, as a random alloy wouldn't. So the slope is divided by that which the same mixture of up to 14 of the nearest would have in the rigid bands. The Fermi level and the edges keep the array's repulsion between those states, except among nearly level ones, whose mean is taken. The optical mass is ne²/ε₀ωp², with ωp unscreened, so a measured plasma edge lies lower by about √ε∞. It has no enhancement by phonons. None of these functionals has the carriers' dynamical screening, which narrows a real doped crystal's gap, and only the hybrid has part of their exchange. The array folds host states near the conduction edge onto each other, and the dopant's self-consistent potential mixes them. The scattering potential is the root-mean-square matrix element between those that first become nearly level, about 0.01 eV from the edge and 0.66 Å⁻¹ apart, times the cell's volume. Where a second band is nearly level at the same wavevector, the mean includes the element with it too, which may be zero by symmetry. In the Born approximation the rate of scattering between them goes as its square. It isn't a mobility, and says nothing of scattering between other states. It's left out where the dopant mixes them strongly with further levels.", "known_error": "The masses missed our check against measured plasma energies: for 10 pairs of host and dopant, HSE06's median error was 32%, and the meta-GGAs' 19 to 34%. In HSE06, Mo in In₂O₃ got no mass, and counts as a miss. P in Ge was within 1%, Sn in In₂O₃ about 10% too light, C in GaAs 45% too heavy, and Nb in SrTiO₃ 65% too light. Two labs' masses for Al in ZnO themselves differ by a factor of 1.8. The rise of the absorption edge, or of the Fermi level over the valence edge, missed our check: for 10 donors in oxides and GaN, HSE06's was always above the measured one, by a median of 0.24 eV, or 82%, and the meta-GGAs' by 0.23 to 0.29 eV. It had the right order in 39 of the 41 pairs of one lab's samples that differ by over 0.05 eV. The gap's narrowing by carriers missed our check: for Si in β-Ga₂O₃ and Zn in GaAs, HSE06 gave only about 12% of that inferred from measurements, and the meta-GGAs about 5%. In our tests on F in ZnO and Al in Si, a cutoff of 620 eV with finer grids moved the meta-GGAs' change of gap, Fermi level and mass by at most 1%. For Al in 54 atoms of Si, a finer k-mesh moved HSE06's by 3%, 1% and under 1%. The array's shape matters. For 147 dopants in two shapes of cell, scaled to one concentration, r²SCAN's change of gap differed by a median of 0.012 eV (28% of it), and for one in ten by over 0.04 eV, or more than its own size. Between two shapes of cell, for 120 donors and acceptors in r²SCAN, the dopant's effect on the Fermi level differed by a median of 0.006 eV (2% of its depth), and for one in ten by over 0.04 eV (9%). Its effect on the mass differed by under 4% of the mass for nine in ten.", "HSE06, a screened hybrid": {"k_mesh": "2×2×2, through Γ", "spin": "It was run without spin.", "outcome": "Each dopant gives 1 free electron to the host's conduction band, or 5.7×10²⁰ cm⁻³.", "undoped_gap_eV": 1.821, "gap_change_eV": -0.061, "conduction_edge": {"shift_eV": -0.086, "weight_kept_percent": 98, "on_the_dopant_percent": 2.7}, "valence_edge": {"shift_eV": -0.025, "weight_kept_percent": 100, "on_the_dopant_percent": 0.5}, "free_electrons": {"with_the_dopant": {"fermi_level_above_the_conduction_edge_eV": 0.198, "fermi_level_above_the_valence_edge_eV": 1.959, "optical_mass_in_electron_masses": 0.325, "unscreened_plasma_energy_eV": 1.56}, "undoped_in_a_uniform_background": {"gap_change_eV": -0.019, "fermi_level_above_the_conduction_edge_eV": 0.206, "optical_mass_in_electron_masses": 0.321, "unscreened_plasma_energy_eV": 1.57}, "undoped_with_rigid_bands": {"fermi_level_above_the_conduction_edge_eV": 0.205, "optical_mass_in_electron_masses": 0.322, "unscreened_plasma_energy_eV": 1.56, "states_at_the_fermi_level_per_eV_cm3": 4.5e+21}}, "band_at_the_fermi_surface": {"slope_over_the_undoped_band's": 0.99, "at_each_pair_of_k_points": [0.98, 1.0], "with_only_the_seven_nearest_put_down_to_the_array": 0.99, "with_the_array's_own_slowing": 0.96, "weight_kept_percent": 95, "on_the_dopant_percent": 3.2, "mostly_in_its_shell": "s", "on_the_replaced_atom_when_undoped_percent": 0.7}, "scattering_potential_for_electrons_eV_ang3": 29.0}, "r²SCAN, a meta-GGA": {"k_mesh": "6×6×6, through Γ", "spin": "It was run without spin.", "outcome": "Each dopant gives 1 free electron to the host's conduction band, or 5.7×10²⁰ cm⁻³.", "undoped_gap_eV": 1.364, "gap_change_eV": -0.044, "conduction_edge": {"shift_eV": -0.069, "weight_kept_percent": 99, "on_the_dopant_percent": 2.6}, "valence_edge": {"shift_eV": -0.026, "weight_kept_percent": 100, "on_the_dopant_percent": 0.5}, "free_electrons": {"with_the_dopant": {"fermi_level_above_the_conduction_edge_eV": 0.192, "fermi_level_above_the_valence_edge_eV": 1.513, "optical_mass_in_electron_masses": 0.332, "unscreened_plasma_energy_eV": 1.54}, "undoped_in_a_uniform_background": {"gap_change_eV": -0.005, "fermi_level_above_the_conduction_edge_eV": 0.199, "optical_mass_in_electron_masses": 0.327, "unscreened_plasma_energy_eV": 1.55}, "undoped_with_rigid_bands": {"fermi_level_above_the_conduction_edge_eV": 0.199, "optical_mass_in_electron_masses": 0.327, "unscreened_plasma_energy_eV": 1.55, "states_at_the_fermi_level_per_eV_cm3": 4.6e+21}, "rigid_bands'_change_with_spin_orbit_coupling": {"fermi_level's_depth_eV": -0.001, "optical_mass_percent": 0}}, "band_at_the_fermi_surface": {"slope_over_the_undoped_band's": 0.99, "at_each_pair_of_k_points": [0.98, 0.99], "with_only_the_seven_nearest_put_down_to_the_array": 0.98, "with_the_array's_own_slowing": 0.96, "weight_kept_percent": 95, "on_the_dopant_percent": 3.0, "mostly_in_its_shell": "s", "on_the_replaced_atom_when_undoped_percent": 0.7}, "scattering_potential_for_electrons_eV_ang3": 24.0}, "TASK, a meta-GGA made for band gaps": {"k_mesh": "6×6×6, through Γ", "spin": "It was run without spin.", "outcome": "Each dopant gives 1 free electron to the host's conduction band, or 5.7×10²⁰ cm⁻³.", "undoped_gap_eV": 1.574, "gap_change_eV": -0.049, "conduction_edge": {"shift_eV": -0.075, "weight_kept_percent": 99, "on_the_dopant_percent": 2.7, "split_between": [{"shift_eV": -0.081, "weight_percent": 87}, {"shift_eV": -0.029, "weight_percent": 12}]}, "valence_edge": {"shift_eV": -0.026, "weight_kept_percent": 100, "on_the_dopant_percent": 0.5}, "free_electrons": {"with_the_dopant": {"fermi_level_above_the_conduction_edge_eV": 0.198, "fermi_level_above_the_valence_edge_eV": 1.723, "optical_mass_in_electron_masses": 0.314, "unscreened_plasma_energy_eV": 1.58}, "undoped_in_a_uniform_background": {"gap_change_eV": -0.01, "fermi_level_above_the_conduction_edge_eV": 0.205, "optical_mass_in_electron_masses": 0.31, "unscreened_plasma_energy_eV": 1.59}, "undoped_with_rigid_bands": {"fermi_level_above_the_conduction_edge_eV": 0.205, "optical_mass_in_electron_masses": 0.31, "unscreened_plasma_energy_eV": 1.59, "states_at_the_fermi_level_per_eV_cm3": 4.4e+21}}, "band_at_the_fermi_surface": {"slope_over_the_undoped_band's": 0.99, "at_each_pair_of_k_points": [0.98, 0.99], "with_only_the_seven_nearest_put_down_to_the_array": 0.98, "with_the_array's_own_slowing": 0.97, "weight_kept_percent": 95, "on_the_dopant_percent": 2.9, "mostly_in_its_shell": "p", "on_the_replaced_atom_when_undoped_percent": 0.7}, "scattering_potential_for_electrons_eV_ang3": 30.0}, "LAK, a meta-GGA made for gaps and bonding": {"k_mesh": "6×6×6, through Γ", "spin": "It was run without spin.", "outcome": "Each dopant gives 1 free electron to the host's conduction band, or 5.7×10²⁰ cm⁻³.", "undoped_gap_eV": 1.714, "gap_change_eV": -0.047, "conduction_edge": {"shift_eV": -0.073, "weight_kept_percent": 98, "on_the_dopant_percent": 2.9, "split_between": [{"shift_eV": -0.077, "weight_percent": 90}, {"shift_eV": -0.028, "weight_percent": 9}]}, "valence_edge": {"shift_eV": -0.025, "weight_kept_percent": 100, "on_the_dopant_percent": 0.5}, "free_electrons": {"with_the_dopant": {"fermi_level_above_the_conduction_edge_eV": 0.185, "fermi_level_above_the_valence_edge_eV": 1.852, "optical_mass_in_electron_masses": 0.339, "unscreened_plasma_energy_eV": 1.52}, "undoped_in_a_uniform_background": {"gap_change_eV": -0.004, "fermi_level_above_the_conduction_edge_eV": 0.192, "optical_mass_in_electron_masses": 0.333, "unscreened_plasma_energy_eV": 1.54}, "undoped_with_rigid_bands": {"fermi_level_above_the_conduction_edge_eV": 0.193, "optical_mass_in_electron_masses": 0.333, "unscreened_plasma_energy_eV": 1.54, "states_at_the_fermi_level_per_eV_cm3": 4.7e+21}}, "band_at_the_fermi_surface": {"slope_over_the_undoped_band's": 0.98, "at_each_pair_of_k_points": [0.97, 0.99], "with_only_the_seven_nearest_put_down_to_the_array": 0.98, "with_the_array's_own_slowing": 0.95, "weight_kept_percent": 94, "on_the_dopant_percent": 3.3, "mostly_in_its_shell": "s", "on_the_replaced_atom_when_undoped_percent": 0.7}, "scattering_potential_for_electrons_eV_ang3": 25.0}, "agreement": "The methods agree on the number of free carriers. At the undoped lattice the gap narrows in HSE06, r²SCAN, TASK and LAK. Against the rigid bands', the optical mass changes by no more than 8% in HSE06, r²SCAN, TASK and LAK."}, "run_times": ["PBEsol relaxation of a doped cell in VASP, 6 runs (64 atoms): 174 to 396 s each on 8 vCPUs (AMD EPYC).", "r²SCAN relaxation of a doped cell in VASP, 2 runs (64 to 128 atoms): 377 to 655 s each on 16 vCPUs (AMD EPYC).", "r²SCAN relaxation of a doped cell in VASP (64 atoms): 544 s on 32 vCPUs (Intel Xeon).", "r²SCAN bands of the doped cell in VASP (128 atoms): 1,157 s on 32 vCPUs (AMD EPYC).", "r²SCAN stress of the doped cell in VASP (128 atoms): 1,889 s on 32 vCPUs (AMD EPYC).", "r²SCAN stress of the undoped cell in VASP (128 atoms): 1,725 s on 32 vCPUs (AMD EPYC).", "r²SCAN bands of the undoped cell in VASP (128 atoms): 1,141 s on 32 vCPUs (AMD EPYC).", "r²SCAN bands of the undoped cell with carriers in a uniform background in VASP (128 atoms): 1,349 s on 32 vCPUs (Intel Xeon).", "TASK bands of the doped cell in VASP (128 atoms): 683 s on 32 vCPUs (AMD EPYC).", "TASK bands of the undoped cell in VASP (128 atoms): 993 s on 32 vCPUs (Intel Xeon).", "TASK bands of the undoped cell with carriers in a uniform background in VASP (128 atoms): 1,060 s on 32 vCPUs (Intel Xeon).", "LAK bands of the doped cell in VASP (128 atoms): 1,277 s on 32 vCPUs (Intel Xeon).", "LAK bands of the undoped cell in VASP (128 atoms): 757 s on 32 vCPUs (AMD EPYC).", "LAK bands of the undoped cell with carriers in a uniform background in VASP (128 atoms): 1,267 s on 32 vCPUs (AMD EPYC).", "HSE06 bands of the doped cell in VASP (128 atoms): 5,276 s on 32 vCPUs (AMD EPYC).", "HSE06 bands of the undoped cell in VASP (128 atoms): 4,752 s on 32 vCPUs (Intel Xeon).", "HSE06 bands of the undoped cell with carriers in a uniform background in VASP (128 atoms): 3,966 s on 32 vCPUs (AMD EPYC)."]}